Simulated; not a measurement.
{"formula": "RbAcGeO4", "space_group": "P2_1/m", "property": "Bader charges", "method": {"name": "r²SCAN, with Bader's analysis of the density", "program": "our DFT code", "known_error": "In our tests on over 100 crystals, our DFT code's and VASP's mean charges of an element differed by 0.01 e in the median, and by about 0.3 e at most, in perchlorates, where our DFT code's match a calculation with all the electrons."}, "notes": ["A Bader charge is not an oxidation state: in a salt it's usually smaller, and in an alloy it also counts how the atoms share the space.", "Our own script averages the atoms' charges, and gives any maximum of the density on a bond between two like atoms of a non-metal or metalloid to those atoms.", "The values leave out spin–orbit coupling.", "The remaining notes are on the crystal's structure and ground state.", "The gap in r²SCAN is typically 20 to 30% too narrow, by our tests."], "structure": {"cell": {"a": 6.201, "b": 5.841, "c": 7.752, "beta": 104.26}, "sites": [["Rb", "2e", 0.1997, 0.25, 0.4252], ["Ac", "2e", 0.2681, 0.25, 0.941], ["Ge", "2e", 0.7388, 0.25, 0.8245], ["O", "2e", 0.9081, 0.25, 0.0465], ["O", "2e", 0.9213, 0.25, 0.6852], ["O", "4f", 0.4439, 0.515, 0.1919]], "relaxed_in": "r²SCAN", "starting_structure": "a calculated one from the Alexandria database"}, "values": {"mean_charges_e": {"Rb": 0.88, "Ac": 2.3, "Ge": 2.33, "O": -1.38}, "mean_basin_volumes_Å3": {"Rb": 28.1, "Ac": 22.4, "Ge": 8.2, "O": 18.2}}, "ground_state": {"method": "r²SCAN", "program": "our DFT code", "energy_above_hull_meV_per_atom": 49, "magnetic_order": "none"}, "notes_on_the_results": {"notes": ["The basins leave out 3% of the cell, where the density is under 0.001 electrons per bohr³."]}, "run_times": {"this_property": ["Our DFT code, r²SCAN single point with Bader charges (14 atoms, 150 k-points): 61 s on 4 vCPUs (Intel Xeon)."]}}